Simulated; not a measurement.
{"material": "amorphous Sb₅Se₉₅", "nominal_atomic_percent": {"Sb": 5.0, "Se": 95.0}, "how_its_cells_were_made": "A learned potential (a NEP) cooled 6 melts of about 99 atoms (starting temperature 1200 K) at 0.7 K/ps, under 0.3 GPa, and another, PET-MAD, annealed them. VASP, in r²SCAN+rVV10 without spin, then relaxed each glass's atoms and volume at 0 K. The melts were cooled under a load, which was chosen to bring six trial glasses near their measured densities. So fast a quench leaves more disorder than a real glass has, and the composition may really crystallise or unmix.", "cell": "Number 3 of 6. One cell's values scatter about the glass's.", "atoms_in_the_cell": {"Sb": 4, "Se": 93}, "structure": {"method": "A learned potential's quench, last relaxed in r²SCAN+rVV10 by our DFT code.", "cubic_cell_side_angstrom": 14.567, "positions_angstrom": {"Sb": [[10.37, 2.87, 12.58], [3.7, 5.57, 6.47], [8.06, 0.45, 5.41], [7.35, 4.29, 10.78]], "Se": [[3.63, 3.3, 5.23], [10.18, 5.85, 3.13], [3.45, 14.38, 4.56], [11.85, 9.72, 8.74], [6.01, 9.23, 7.17], [4.36, 3.84, 1.24], [13.38, 4.73, 1.86], [8.55, 12.42, 5.61], [10.6, 6.36, 7.92], [12.48, 6.3, 0.38], [6.53, 2.93, 12.87], [9.25, 1.37, 10.75], [1.03, 9.03, 8.75], [10.57, 1.24, 5.47], [3.67, 9.82, 3.98], [11.19, 9.07, 4.97], [4.31, 0.88, 10.66], [6.2, 11.06, 11.84], [0.22, 0.16, 3.77], [1.7, 12.73, 7.84], [6.24, 8.66, 1.53], [6.31, 5.82, 6.39], [2.86, 7.56, 3.59], [1.95, 3.93, 3.74], [11.48, 8.41, 10.66], [3.16, 5.94, 12.96], [9.2, 14.02, 14.23], [1.31, 2.77, 14.41], [1.06, 8.64, 6.43], [10.62, 11.69, 9.17], [6.31, 0.41, 1.94], [4.94, 12.76, 8.11], [5.94, 6.49, 11.23], [0.97, 8.51, 0.5], [13.89, 7.11, 6.12], [6.48, 6.03, 4.07], [2.26, 5.71, 9.86], [0.15, 4.99, 6.83], [12.87, 3.07, 11.99], [0.72, 7.89, 2.75], [1.21, 10.83, 0.79], [8.44, 0.79, 2.87], [8.31, 9.3, 7.47], [2.06, 0.54, 7.43], [14.33, 6.7, 11.48], [3.78, 6.05, 0.65], [9.89, 12.76, 12.38], [5.95, 9.34, 3.8], [7.95, 9.56, 11.59], [10.8, 10.89, 13.49], [13.26, 13.63, 11.08], [12.3, 13.26, 1.4], [10.14, 6.05, 0.81], [7.79, 10.16, 0.59], [12.87, 11.75, 14.25], [4.09, 4.6, 8.84], [1.76, 13.0, 3.53], [12.16, 13.45, 9.0], [11.22, 10.85, 3.4], [2.94, 7.98, 9.57], [13.02, 3.86, 9.79], [7.19, 3.79, 3.64], [0.17, 11.83, 11.01], [2.23, 12.56, 10.12], [13.66, 2.71, 0.73], [13.2, 8.73, 12.23], [3.52, 11.13, 0.52], [8.55, 3.22, 7.56], [6.98, 13.91, 8.81], [14.57, 3.53, 5.02], [1.5, 13.86, 13.84], [6.64, 11.88, 14.1], [5.95, 12.76, 2.53], [11.26, 0.48, 0.25], [5.73, 1.31, 8.77], [9.59, 5.18, 11.71], [13.37, 1.98, 8.46], [0.75, 5.62, 13.28], [2.16, 0.88, 0.92], [10.02, 1.57, 8.49], [9.84, 4.77, 6.36], [4.38, 2.83, 11.94], [6.75, 3.88, 1.35], [3.42, 12.73, 13.28], [13.75, 14.22, 5.84], [11.57, 13.64, 5.27], [5.31, 13.01, 4.85], [7.17, 7.71, 12.82], [9.0, 11.61, 3.43], [8.73, 7.37, 8.86], [1.09, 1.67, 9.17], [9.38, 7.75, 4.25], [5.08, 10.58, 8.88]]}}, "density": {"method": "The volume that VASP's r²SCAN+rVV10 gave after the learned potential's quench.", "known_error": "It was about 4% under the measured density in 32 chalcogenide glasses and films.", "g_per_cm3": 4.21}, "thermal_conductivity": {"method": "Calculated by the harmonic theory of Allen and Feldman, in r²SCAN+rVV10 without spin, by our plane-wave PAW DFT code. That relaxed the cell's atoms again at its volume, to 0.003 eV/Å, and found its force constants by perturbation theory, at 300 eV and Γ. They were interpolated to 4×4×4 wavevectors, with the long-ranged forces of the Born charges. A mode's diffusivity sums its couplings to the others by the heat flux, and we gave that sum's delta function a Gaussian's standard deviation of 0.34 meV, which is four spacings of the lower half of the modes. The modes have Bose–Einstein statistics, and the structure is frozen at every temperature. Anharmonicity, the long free paths of sound waves, any electrons' heat and a film's interfaces are left out.", "known_error": "It usually reads low, and it failed its check on changes. For about 35 chalcogenide glasses and films at room temperature, it gave a median of about 0.75 of the measured value, and 0.6 to 1.15 for eight in ten. Most bulk selenides read about 0.7, as did Ge₂Sb₂Te₅, the best-measured film, while one laboratory's films and two Te-rich glasses mostly read high. It followed the changes among bulk Ge–Ga–Se glasses, but among like tellurides it did worse than assuming none. Other temperatures are unchecked, and many such glasses soften or crystallise below 600 K.", "at_300_k_w_per_m_k": 0.129, "along_x_y_and_z_at_300_k_w_per_m_k": [0.126, 0.139, 0.122], "by_temperature_w_per_m_k": {"100 K": 0.12, "150 K": 0.125, "200 K": 0.127, "250 K": 0.128, "300 K": 0.129, "400 K": 0.13, "500 K": 0.13, "600 K": 0.13}}, "dielectric_response": {"method": "Perturbation theory in r²SCAN+rVV10 by our DFT code, on one shifted k-point, with the ions' part from the harmonic modes at Γ. One soft mode can dominate that part in a cell.", "known_error": "These weren't checked against measurements, and defect levels in a quenched cell's gap can inflate them. In 99 chalcogenide cells the electronic constant was a median 6% above that of a method in VASP, and the static one 9%.", "electronic_dielectric_constant": 7.29, "static_dielectric_constant": 9.04, "mean_born_charges_e": {"Sb": 2.2, "Se": -0.09}}, "run_times": ["r²SCAN+rVV10 relaxation, perturbation theory with a field and Allen–Feldman sums in our DFT code (97 atoms): 1,092 s on 16 vCPUs (AMD EPYC)."]}